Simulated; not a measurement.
{"formula": "B8O", "space_group": "Cm", "property": "lattice thermal conductivity", "of": {"temperature_K": 300}, "method": {"name": "the phonons' Boltzmann equation with three-phonon, four-phonon and isotope scattering, and wave-like tunnelling between branches, on forces from r²SCAN", "program": "The DFT code, phono3py 4.13 and FourPhonon 1.3, with our own scripts for the force constants", "known_error": "In our test of r²SCAN near 300 K on 44 crystals that are bonded in three dimensions, it lay typically 13% above single crystals' measured values and 50% above polycrystals', and one in ten was off by a factor of 2."}, "notes": ["The conductivity is a mean over directions, for the perfect lattice as it is at 0 K, whether or not that survives to this temperature.", "The force constants were fitted to the forces in 142 randomly displaced supercells, with Born charges found by perturbation theory with r²SCAN.", "The strongest bonds set the cubic forces' share, which says little of a loosely held atom.", "The carriers' medians are weighted by the heat that each mode carries, and that of the free path needn't be the product of the other two. These medians follow whichever modes still carry the heat, so more scattering can raise them.", "Branches are counted from the lowest at each wavevector.", "The phonons' mesh has 350 wavevectors, and a listed mode's share of the heat is that of all its equivalent wavevectors together. The modes nearest Γ also stand for the longer waves that the mesh misses, so their shares, and those of the lowest frequencies, depend on the mesh.", "The grains' walls are taken to scatter every phonon. The values by axis within one grain include tunnelling.", "An element's sites are numbered in the order in which the structure lists them.", "Wavevectors q are in the reciprocal axes of the conventional cell.", "The remaining notes are on the crystal's structure and ground state.", "The gap in r²SCAN is typically 20 to 30% too narrow, by our tests."], "structure": {"cell": {"a": 8.77, "b": 5.301, "c": 9.117, "beta": 110.2}, "sites": [["B", "2a", 0, 0, 0], ["B", "2a", 0.0739, 0, 0.655], ["B", "2a", 0.2031, 0, 0.9864], ["B", "2a", 0.3724, 0, 0.1438], ["B", "2a", 0.4973, 0, 0.4758], ["B", "2a", 0.5792, 0, 0.1527], ["B", "2a", 0.7053, 0, 0.4829], ["B", "2a", 0.8664, 0, 0.6534], ["B", "4b", 0.0023, 0.2204, 0.2065], ["B", "4b", 0.0751, 0.2609, 0.9216], ["B", "4b", 0.0768, 0.2349, 0.4134], ["B", "4b", 0.2022, 0.1659, 0.8186], ["B", "4b", 0.2068, 0.3305, 0.3138], ["B", "4b", 0.3672, 0.3344, 0.8245], ["B", "4b", 0.3714, 0.1698, 0.3094], ["B", "4b", 0.4949, 0.2373, 0.7179], ["O", "2a", 0.1029, 0, 0.5047], ["O", "2a", 0.4654, 0, 0.6264], ["O", "2a", 0.6107, 0, 0.0067]], "relaxed_in": "r²SCAN", "starting_structure": "a calculated one from the Materials Project"}, "values": {"conductivity_W_per_m_K": 110, "conductivity_by_axis_W_per_m_K": {"a": 130, "b": 110, "c": 97}, "isotopically_pure_conductivity_W_per_m_K": 120, "conductivity_in_100_nm_grains_W_per_m_K": 29, "conductivity_by_axis_within_one_100_nm_grain_W_per_m_K": {"a": 33, "b": 31, "c": 24}, "frequency_below_which_heat_is_carried_in_100_nm_grains_cm-1": {"50%": 233, "90%": 439}, "percent_of_heat_by_the_lowest_three_branches_in_100_nm_grains": 61, "lattice_thermal_diffusivity_mm2_per_s": 48, "isochoric_heat_capacity_MJ_per_m3_K": 2.35, "heat_carriers": {"median_free_path_nm": 410, "median_speed_km_per_s": 8.2, "median_lifetime_ps": 45, "percent_of_heat_capacity_that_carries_half_the_heat": 0.64}, "frequency_below_which_heat_is_carried_cm-1": {"50%": 153, "90%": 288}, "percent_of_heat_by_frequency_cm-1": {"0 to 100": 18, "100 to 150": 31, "150 to 200": 23, "200 to 250": 13, "250 to 300": 7, "300 to 350": 3, "350 to 400": 2, "over 400": 4}, "percent_of_heat_by_branch": {"1": 28, "2": 33, "3": 24, "4": 3, "5": 4, "6": 1, "7 to 81": 6}, "modes_that_carry_the_most_heat": [{"branch": 1, "at": "q = (1/5, 0, 0)", "equivalent_wavevectors": 2, "frequency_cm-1": 70, "speed_km_per_s": 8.6, "lifetime_ps": 280, "percent_of_heat": 3.6}, {"branch": 2, "at": "q = (1/5, 0, 0)", "equivalent_wavevectors": 2, "frequency_cm-1": 70, "speed_km_per_s": 8.6, "lifetime_ps": 260, "percent_of_heat": 3.5}, {"branch": 3, "at": "q = (1/5, 1/7, 0)", "equivalent_wavevectors": 4, "frequency_cm-1": 161, "speed_km_per_s": 13, "lifetime_ps": 53, "percent_of_heat": 2.7}, {"branch": 2, "at": "q = (0, 0, 1/5)", "equivalent_wavevectors": 2, "frequency_cm-1": 68, "speed_km_per_s": 8.6, "lifetime_ps": 210, "percent_of_heat": 2.6}, {"branch": 3, "at": "q = (0, 0, 1/5)", "equivalent_wavevectors": 2, "frequency_cm-1": 109, "speed_km_per_s": 14, "lifetime_ps": 82, "percent_of_heat": 2.6}, {"branch": 3, "at": "q = (1/5, 0, 0)", "equivalent_wavevectors": 2, "frequency_cm-1": 111, "speed_km_per_s": 13, "lifetime_ps": 85, "percent_of_heat": 2.5}, {"branch": 3, "at": "q = (0, 1/7, 0)", "equivalent_wavevectors": 2, "frequency_cm-1": 124, "speed_km_per_s": 13, "lifetime_ps": 68, "percent_of_heat": 2.5}, {"branch": 2, "at": "q = (0, 1/7, 1/5)", "equivalent_wavevectors": 4, "frequency_cm-1": 106, "speed_km_per_s": 8.7, "lifetime_ps": 99, "percent_of_heat": 2.5}], "heat_capacity_weighted_anharmonic_linewidth_percent_of_frequency": 0.15, "cubic_forces_at_classical_thermal_displacements_percent_of_harmonic": 11, "four_phonon_percent_of_heat_carrying_phonons_scattering": 1, "tunnelling_percent_of_conductivity": 0}, "ground_state": {"method": "r²SCAN", "program": "dft", "energy_above_hull_meV_per_atom": 20, "magnetic_order": "none"}, "notes_on_the_results": {"notes": ["The conductivity would be 1% higher without four-phonon scattering, and unchanged in the relaxation-time approximation.", "Our own correction for the longest sound waves, which phono3py's mesh samples poorly, gives 19% of the conductivity.", "By the fitted force constants, the lowest optical mode at Γ is 248 cm⁻¹, moving the atoms mostly along b, with 89% of its kinetic energy on B (14% on B9) and 11% on O; and the lowest mode of the waves that double the cell, at q = (0, 0, 1/2), is 132 cm⁻¹, moving the atoms mostly along b, with 83% of its kinetic energy on B (11% on B14 and 11% on B16) and 17% on O. A mode can be low because its atoms are heavy, so these shares needn't show which atom is held most loosely.", "A separate calculation of its harmonic spectrum, by frozen waves, found no imaginary mode at its own wavevectors."]}, "run_times": {"this_property": ["Drawing of randomly displaced supercells: 9 s on 4 vCPUs (Intel Xeon).", "r²SCAN single point, 128 runs: from 8 s (81 atoms, 6 k-points) to 94 s (135 atoms, 4 k-points) on 4 vCPUs, summing to 50 min.", "r²SCAN single point, 18 runs: from 5 s (135 atoms, 4 k-points) to 23 s (135 atoms, 6 k-points) on 16 vCPUs, summing to 3.3 min.", "r²SCAN DFPT permittivity and Born charges with their ground state (27 atoms, 75 k-points, further k-points of its own for the field's response): 45 s on 4 vCPUs (Intel Xeon 6975P-C).", "phono3py and FourPhonon, phonon Boltzmann transport with three-phonon scattering and randomly sampled four-phonon processes, after a fit of force constants to given forces (27 atoms, 350 three-phonon q-points): 29 min on 16 vCPUs (AMD EPYC).", "Together these used 12 vCPU-hours."]}}